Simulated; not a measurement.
{"formula": "Sr6N2Te3", "space_group": "I4/mmm", "property": "orbital make-up of the electronic states", "method": {"name": "r²SCAN+rVV10, with Löwdin's projections of the states", "program": "our DFT code", "known_error": "In our tests on 61 crystals, our DFT code and VASP agreed within 0.05 eV on a centre and 1 point on a share nine times in ten, but another choice of orbitals often changes a share by 10 to 60% of itself, and typically moves a centre by 0.1 eV, or by 0.3 for an early metal's d and 0.7 for a metal's p."}, "notes": ["Our DFT code projects the states on free atoms' orbitals, made orthogonal by Löwdin's method, and our own script averages over energy, so counts and shares are approximate.", "A shell's centre is the mean energy of the middle 80% of its filled states, over all its element's atoms, and its marks are the means around their 10% and 90% points. Its count includes its share of the bonds, so a formally empty shell has one too.", "What a shell has below the lowest energy that is counted, as in the 2s bands of N, O and F, is left out, so its count can be short.", "Energies are from the valence-band top, and states are counted down to −12 eV, or −17 for Te 5s. A shell may have gaps between its marks, so its centre is a mean and needn't be a level. Weight in a distant band can pull a mark far out, and the centre too.", "The shares of the highest filled and the lowest empty state are means over any states that are degenerate with them. Those within 0.3 eV can differ, since a flatter band nearby can outweigh that state.", "The rest of the states lies in shells that aren't named, such as most elements' outer s, or in no orbital, as between the atoms. Most metals' empty p shells aren't projected on, so their neighbours' counts and shares take in part of that weight.", "The empty d shell of Sr is projected on for the shares, and not for the counts.", "The d shell of Sr is wide enough to take in part of the neighbours' states, so its weight in the filled states can be too high.", "These states are calculated without spin–orbit coupling, which would split Te 5p.", "The remaining notes are on the crystal's structure and ground state.", "Without spin–orbit coupling, a narrow gap in r²SCAN+rVV10 of a compound of Sb, Te, Hg or Tl can be too wide as well as too narrow."], "caution": "The crystal's structure or ground state is in some doubt; see the notes after the results.", "values": {"filled_shells": {"N 2p": {"electrons_per_atom": 4.9, "centre_eV": -0.69, "lower_mark_eV": -1.3, "upper_mark_eV": -0.2}, "Te 5s": {"electrons_per_atom": 1.8, "centre_eV": -11.12, "lower_mark_eV": -11.3, "upper_mark_eV": -11.0}, "Te 5p": {"electrons_per_atom": 5.3, "centre_eV": -2.76, "lower_mark_eV": -3.4, "upper_mark_eV": -2.2}}, "shares_within_0.3_eV_of_the_valence_band_top_percent": {"N 2p": 74, "Sr 4d": 15, "Te 5p": 4, "the rest": 6}, "shares_within_0.3_eV_of_the_conduction_band_bottom_percent": {"Sr 4d": 83, "Te 5p": 5, "N 2p": 1, "Te 5s": 1, "the rest": 9}, "shares_of_the_highest_filled_state_percent": {"N 2p": 75, "Sr 4d": 11, "Te 5p": 10, "the rest": 4}, "shares_of_the_lowest_empty_state_percent": {"Sr 4d": 80, "Te 5p": 6, "N 2p": 2, "Te 5s": 2, "the rest": 11}}, "structure": {"cell": {"a": 5.017, "c": 26.652}, "sites": [["Sr", "4e", 0, 0, 0.3079], ["Sr", "8g", 0, 0.5, 0.0852], ["N", "4e", 0, 0, 0.3957], ["Te", "2a", 0, 0, 0], ["Te", "4e", 0, 0, 0.179]], "relaxed_in": "r²SCAN+rVV10", "starting_structure": "a calculated one from the Alexandria database"}, "ground_state": {"method": "r²SCAN+rVV10", "program": "our DFT code", "energy_above_hull_meV_per_atom": 70, "magnetic_order": "none"}, "notes_on_the_results": {"notes": ["The remaining notes are on the crystal's structure and ground state.", "The crystal lies 70 meV per atom above another structure of this formula, one built by analogy with a form of Ca₆N₂Te₃, in space group R-3c."]}, "run_times": {"this_property": ["Our DFT code, r²SCAN+rVV10 single point with density of states, 2 runs (11 atoms, 5×5×5 k-mesh, 11×11×11 k-mesh for the density of states): 23 to 27 s each on 16 vCPUs (AMD EPYC).", "Of these, the runs added for the analysis of the shells (methods run: r²SCAN+rVV10) used 6.1 vCPU-minutes.", "Of these, the runs added for the analysis of the band edges (methods run: r²SCAN+rVV10) used 7.2 vCPU-minutes.", "A calculation may also rest on runs that weren't added for it."]}}